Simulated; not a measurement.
{"material": "amorphous Nb₃₂Ba₉Te₅₉ oxide", "family": "optical oxide films and glasses", "design": {"base": "Te", "second": "Nb", "second_percent": 32, "third": "Ba", "third_percent": 9, "fourth": null, "fourth_percent": 0}, "nominal_atomic_percent": {"Ba": 2.93, "Nb": 10.42, "O": 67.43, "Te": 19.22}, "method": "One cell of this glass, which learned potentials quenched from the melt and DFT then relaxed. One cell's values scatter about the glass's. Springs kept the hot anions from pairing. So fast a quench leaves more disorder than a real glass has, and the composition may really crystallise or unmix. VASP then calculated the cells in r²SCAN+rVV10 at one k-point, without spin. A cell counts as relaxed if no force is over 0.15 eV/Å. A learned potential proposes how the ions follow a strain or a field, and directions in which it slides are pinned. That can leave one cell's modulus a fifth too high. The moduli are Voigt's averages, an upper bound. Neighbours are counted within 1.32 times the cation's usual distance to its three nearest anions, and their means are over the cations. The mean bond length averages each kind of bond's median. The formation energy is from the elements' crystals and molecules, whose runs had their own cutoff and k-meshes, with no correction. The electrons' responses are plain r²SCAN's. The spectrum is of independent electrons on a finer mesh, with the empty bands raised by HSE06's shift. Tauc's line is fitted where α is 30,000 to 200,000 per cm, and no gap is given where it ends well below the cells' lowest transitions. The index is at 633 nm, from ε∞ in a finite field, with that spectrum's dispersion.", "check_against_measurements": {"summary": "Against measurements on dense films and bulk glasses of oxides and oxynitrides, this method's mean error, and its root-mean-square error in a change, were: density 1% low and 5% (45 cases); Young's modulus 18% low and 21% (29 cases); index 1% high and 3% (34 cases); dielectric constant κ 3% low and 37% (76 cases); Tauc gap 13% low and 23% (31 cases, and 1 with no value). Over amorphous materials of all sorts, they were 1% high and 2% for 50 bond lengths, and 1% high and 13% for 53 coordination numbers. No formation energy or thermal conductivity was compared.", "properties": {"density": {"bar": "met", "least_change_taken_as_resolved": "12%"}, "Young's modulus": {"bar": "missed, with an error in a change of 21% (23% among films), against a bar of 11% and 64% for predicting no change", "least_change_taken_as_resolved": "26%"}, "refractive index": {"bar": "missed, with an error in a change of 4.1% among films, against a bar of 3.5% and 19% for predicting no change", "least_change_taken_as_resolved": "7%"}, "dielectric constant κ": {"bar": "missed, with an error in a change of 37% (45% among films), against a bar of 15% and 90% for predicting no change", "least_change_taken_as_resolved": "57%"}, "Tauc gap": {"bar": "missed, with an error in a change of 23%, against a bar of 9% and 39% for predicting no change", "least_change_taken_as_resolved": "26%"}, "mean bond length": {"bar": "missed, with an error in a change of 2.7% among films, against a bar of 2% and 22% for predicting no change", "least_change_taken_as_resolved": "4%"}, "mean coordination number": {"bar": "missed, with an error in a change of 13% (15% among films), against a bar of 10% and 69% for predicting no change", "least_change_taken_as_resolved": "17%"}}}, "atoms_in_the_cell": {"Ba": 2, "Nb": 12, "O": 70, "Te": 19}, "density_g_per_cm3": 5.205, "youngs_modulus_gpa": 58.713, "mean_coordination": 4.939, "mean_bond_length_angstrom": 2.05, "formation_energy_ev_per_atom": -1.919, "bulk_modulus_gpa": 37.909, "shear_modulus_gpa": 23.639, "failures": [], "structure_from_the_learned_potential": {"cubic_cell_side_angstrom": 11.632, "positions_angstrom": {"Ba": [[10.268, 8.932, 10.765], [3.472, 2.233, 11.449]], "Nb": [[1.369, 6.509, 1.624], [8.646, 3.917, 3.981], [0.489, 5.73, 10.082], [2.632, 10.142, 1.984], [5.002, 0.304, 3.784], [1.986, 6.528, 6.888], [3.821, 8.346, 4.879], [4.151, 5.944, 0.157], [1.351, 9.789, 6.678], [9.276, 6.355, 7.971], [6.933, 7.086, 5.045], [0.728, 0.213, 9.531]], "O": [[6.43, 0.524, 5.307], [1.978, 9.273, 4.942], [6.095, 6.566, 9.0], [1.927, 0.497, 1.323], [11.575, 1.294, 11.059], [0.952, 7.686, 10.046], [9.602, 4.452, 2.425], [4.947, 4.182, 1.237], [1.254, 5.377, 8.436], [5.91, 6.48, 0.466], [1.205, 5.029, 5.868], [8.558, 1.299, 0.178], [8.075, 5.038, 8.475], [11.514, 3.956, 10.424], [10.369, 6.302, 9.544], [1.323, 10.23, 8.553], [3.869, 1.711, 5.092], [0.73, 7.819, 6.964], [2.896, 3.134, 2.417], [9.773, 8.763, 2.391], [8.068, 7.423, 6.715], [0.848, 10.418, 11.014], [9.885, 8.347, 8.093], [6.02, 2.273, 10.742], [9.036, 1.947, 3.68], [5.85, 3.619, 8.194], [2.294, 1.064, 9.467], [11.152, 10.189, 6.411], [10.65, 3.555, 4.942], [6.05, 5.44, 6.022], [1.866, 5.599, 11.514], [5.221, 1.879, 2.684], [4.643, 0.321, 7.558], [10.159, 8.001, 5.145], [10.322, 5.516, 6.794], [1.817, 8.351, 0.805], [9.545, 10.903, 4.255], [4.707, 10.258, 5.234], [5.96, 10.854, 2.718], [5.464, 7.979, 6.438], [0.475, 7.493, 3.019], [3.312, 11.404, 3.27], [2.948, 6.71, 5.215], [4.441, 4.713, 10.369], [0.294, 2.55, 1.693], [8.885, 4.606, 11.389], [6.984, 8.169, 2.007], [3.115, 8.581, 7.019], [7.585, 8.789, 4.442], [2.117, 11.545, 6.37], [8.231, 7.309, 11.098], [3.188, 6.233, 1.913], [3.637, 6.259, 7.965], [11.406, 1.222, 8.193], [1.254, 2.389, 5.975], [0.669, 10.166, 2.199], [3.807, 7.457, 10.803], [8.0, 9.867, 0.481], [3.533, 8.813, 3.034], [0.833, 4.954, 2.576], [11.051, 6.327, 0.559], [6.934, 3.699, 3.385], [0.126, 0.851, 3.633], [9.398, 2.516, 9.484], [7.558, 0.398, 9.19], [8.103, 3.489, 5.982], [5.323, 7.284, 4.105], [3.567, 10.231, 0.425], [10.117, 11.141, 9.51], [8.144, 5.841, 4.325]], "Te": [[7.953, 9.762, 2.606], [4.727, 7.771, 8.212], [6.249, 3.627, 6.3], [4.788, 3.71, 3.006], [1.173, 3.231, 3.252], [10.143, 2.811, 11.264], [9.413, 0.858, 8.444], [11.213, 9.047, 3.684], [5.862, 10.926, 6.633], [6.964, 0.7, 11.027], [2.922, 1.579, 6.71], [9.371, 9.146, 6.437], [10.215, 0.933, 4.764], [2.254, 9.025, 10.64], [6.451, 4.757, 9.67], [11.581, 3.791, 6.594], [9.231, 5.888, 1.083], [6.751, 8.302, 0.073], [0.087, 0.511, 1.528]]}}, "structure_relaxed_by_dft": {"cubic_cell_side_angstrom": 11.632, "positions_angstrom": {"Ba": [[10.295, 8.949, 10.765], [3.549, 2.215, 11.509]], "Nb": [[1.347, 6.504, 1.651], [8.638, 3.898, 3.994], [0.491, 5.727, 10.09], [2.617, 10.12, 1.992], [4.999, 0.314, 3.748], [1.99, 6.526, 6.897], [3.814, 8.323, 4.871], [4.15, 5.936, 0.213], [1.342, 9.77, 6.683], [9.277, 6.373, 7.968], [6.938, 7.07, 5.014], [0.784, 0.218, 9.558]], "O": [[6.372, 0.53, 5.277], [1.972, 9.239, 4.937], [6.072, 6.567, 9.019], [1.911, 0.494, 1.356], [11.575, 1.282, 11.072], [0.99, 7.684, 10.053], [9.526, 4.4, 2.387], [5.002, 4.237, 1.314], [1.254, 5.376, 8.442], [5.923, 6.498, 0.479], [1.189, 5.031, 5.863], [8.599, 1.264, 0.089], [8.07, 5.082, 8.507], [11.558, 3.948, 10.472], [10.394, 6.324, 9.539], [1.377, 10.26, 8.524], [3.818, 1.73, 5.034], [0.707, 7.8, 6.955], [2.862, 3.247, 2.361], [9.757, 8.787, 2.407], [8.071, 7.419, 6.686], [0.881, 10.397, 11.003], [9.844, 8.355, 8.101], [6.084, 2.293, 10.731], [9.038, 1.921, 3.678], [5.878, 3.674, 8.207], [2.358, 1.047, 9.55], [11.127, 10.155, 6.443], [10.639, 3.617, 4.896], [6.098, 5.439, 6.037], [1.881, 5.625, 11.538], [5.128, 1.895, 2.617], [4.595, 0.225, 7.501], [10.135, 8.014, 5.14], [10.319, 5.525, 6.787], [1.817, 8.344, 0.808], [9.5, 10.895, 4.345], [4.71, 10.224, 5.198], [5.954, 10.891, 2.65], [5.445, 7.973, 6.437], [0.428, 7.502, 3.035], [3.306, 11.364, 3.283], [2.93, 6.687, 5.205], [4.45, 4.713, 10.423], [0.282, 2.522, 1.698], [8.933, 4.634, 11.37], [6.977, 8.199, 2.028], [3.085, 8.531, 7.021], [7.569, 8.801, 4.449], [2.073, 11.536, 6.263], [8.24, 7.335, 11.124], [3.156, 6.208, 1.961], [3.639, 6.261, 7.976], [11.482, 1.251, 8.217], [1.23, 2.403, 5.932], [0.652, 10.149, 2.193], [3.833, 7.475, 10.861], [8.012, 9.859, 0.517], [3.521, 8.778, 3.025], [0.746, 4.946, 2.576], [11.066, 6.333, 0.55], [6.866, 3.611, 3.552], [0.091, 0.799, 3.625], [9.479, 2.544, 9.477], [7.61, 0.495, 9.111], [8.146, 3.501, 6.015], [5.315, 7.244, 4.092], [3.563, 10.229, 0.441], [10.135, 11.15, 9.469], [8.129, 5.831, 4.247]], "Te": [[7.954, 9.783, 2.603], [4.733, 7.764, 8.214], [6.287, 3.634, 6.311], [4.755, 3.708, 3.05], [1.164, 3.239, 3.223], [10.176, 2.798, 11.264], [9.496, 0.903, 8.419], [11.186, 9.048, 3.696], [5.859, 10.893, 6.59], [7.005, 0.705, 10.941], [2.86, 1.56, 6.635], [9.347, 9.155, 6.434], [10.203, 0.921, 4.771], [2.296, 8.996, 10.656], [6.454, 4.771, 9.696], [11.549, 3.816, 6.556], [9.245, 5.88, 1.077], [6.752, 8.305, 0.099], [0.075, 0.487, 1.546]]}}, "run_times": ["melt and quench on the learned potential PET-MAD-S 1.6 (with VASP's single points, to correct its pressure), 6 runs (98 to 103 atoms): 8,174 to 10,155 s each on 4 vCPUs (AMD EPYC).", "r²SCAN+rVV10 relaxation in VASP, 6 runs (98 to 103 atoms): 606 to 3,786 s each on 16 vCPUs (AMD EPYC).", "r²SCAN response to a field in VASP, 4 runs (98 atoms): 2,511 to 5,265 s each on 16 vCPUs (AMD EPYC).", "r²SCAN+rVV10 force constants in VASP, 4 runs (98 atoms): 573 to 844 s each on 16 vCPUs (Intel Xeon).", "r²SCAN+rVV10 elastic constants in VASP, 6 runs (98 to 103 atoms): 753 to 2,414 s each on 16 vCPUs (AMD EPYC).", "HSE06 levels in VASP, 4 runs (98 atoms): 251 to 504 s each on 16 vCPUs (AMD EPYC, Intel Xeon).", "r²SCAN optical spectrum in VASP, 4 runs (98 atoms): 707 to 1,975 s each on 16 vCPUs (AMD EPYC)."]}